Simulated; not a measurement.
{"material": "amorphous SiO₂/largely crystalline HfO₂ with an oxide layer of 75% V and 25% Ta", "family": "dipole layers between amorphous silica and largely crystalline hafnia", "design": {"dopant": "Ta", "codopant": "V", "share": 75}, "added_cations_1e14_per_cm2": {"Ta": 1.81, "V": 5.44}, "method": "Learned potentials made this structure. NEP89 quenched the two films, and PET-MAD relaxed them, and then, with every mass set to 25 u, melted the middle of the stack at 5000 K, held it at 3200 K for 4.5 ps, cooled it to 1400 K in 9 ps and then to 100 K, and relaxed it. r²SCAN at 500 eV (PAW, Γ point, dipole correction) then relaxed it for up to 12 steps, towards 0.12 eV/Å. Atoms tagged 0 stayed where the potentials put them, and those tagged 2 moved as one body. The undoped stacks' and crystalline oxides' values were calculated beforehand in the DFT code, with the same PAW files. A threshold shift is the vacuum step of a blank, which is the same stack with a layer of HfO₂, less this stack's.", "check_against_measurements": "This method missed its check: for six elements, differences between mean shifts were 0.32 V off, where 0.25 was allowed and predicting no change gives 0.44. That supports a large change's direction, and not its size. The other quantities are unchecked. No measured shift was compared for V.", "limits": "There is no silicon channel, gate metal or fixed charge, and the layer was put at the interface by hand. The potentials have no explicit long-range electrostatics. PET-MAD's energies favour large dipoles more than r²SCAN's do, so it probably exaggerates differences between layers. The slab's free faces can set its gap. The melt's height is fixed by an assumed volume for each oxide, which the added thickness mostly repeats.", "note": "This is one small glass. Its step scatters from glass to glass by 0.6 to 1.2 V, depending on the layer, so only the mean of many is a prediction. A state's shares are as the DFT code divides it among the atoms, and another division would give other shares.", "zero_of_the_shifts": "The blank only adds HfO₂ to HfO₂, which should shift nothing, yet its vacuum step lies 0.26 ± 0.05 V from that of the stack with no layer, for an unknown cause. So the zero of these shifts is unsure by about that much, and those from the blank were mostly more negative than the measured ones.", "threshold_shift_of_all_cells_V": {"mean": -0.383, "standard_error": 0.068, "cells": 124, "mean_from_the_stack_with_no_layer": -0.123}, "r2SCAN": {"vacuum_step_hafnia_less_silica_eV": -1.293, "slab_gap_eV": 1.231, "highest_filled_state_shares": {"O": 0.95, "Si": 0.0, "Hf": 0.05, "V": 0.0, "Ta": 0.0}, "lowest_empty_state_shares": {"O": 0.26, "Si": 0.0, "Hf": 0.01, "V": 0.73, "Ta": 0.0}, "threshold_shift_V": 0.317, "largest_force_left_eV_per_angstrom": 0.042, "dopants": {"Ta": {"effective_coordination_number": 4.29, "oxygen_bond_angstrom": 1.891, "share_of_its_oxygens_on_Si": 0.1, "share_of_its_oxygens_on_Hf": 0.5}, "V": {"effective_coordination_number": 3.96, "oxygen_bond_angstrom": 1.732, "share_of_its_oxygens_on_Si": 0.1, "share_of_its_oxygens_on_Hf": 0.43}}, "Si_O_Si_bridges": 46, "oxygens_on_one_Si": 4, "O_O_bonds": 0}, "structure_from_the_learned_potentials": {"cell_angstrom": [10.5, 10.5, 30.0], "elements": "O O O O O O Si O Si Si Si O O O O O Si Si Si O O O O O O Si Si Si O O O Si O O O O Si O O O O Si O O O O Si Si O O Si Si O O Si O O O O O Si Si Si Si O O O Si O O O Si O O Hf O O Hf O Hf O O O Hf O Hf O O O O Hf O Hf Hf Hf Hf O O O O O O Hf O O O Hf O Hf O O O O Hf O O Hf Hf O O O Hf O O Hf O Hf O O O Hf Hf O O O Hf Hf O O O O Hf O O O O O O O O V O V O O O V Ta O Ta O O O O V O O V O V O O", "tags": "1011100110110100010100100110001000010111100100001000111100111110010101012111221222212211122121112112112221111211222212122112211221112212211122211111111111111111111111111111", "positions_angstrom": [[7.862, 2.67, 9.654], [5.072, 6.774, 6.404], [5.792, 5.911, 9.759], [9.868, 5.993, 12.11], [1.464, 8.333, 11.664], [7.881, 7.636, 6.067], [1.552, 8.604, 6.41], [5.88, 8.438, 10.693], [4.222, 5.571, 9.7], [4.148, 9.952, 6.242], [8.289, 0.14, 11.615], [3.5, 6.861, 10.405], [2.979, 3.093, 6.311], [3.534, 2.22, 12.272], [3.766, 5.393, 8.134], [9.77, 1.144, 8.499], [4.413, 2.364, 6.543], [5.698, 9.122, 12.157], [8.202, 1.289, 8.903], [3.949, 4.244, 10.588], [1.189, 4.68, 7.893], [5.832, 3.13, 6.235], [1.82, 0.324, 12.05], [2.469, 7.542, 7.274], [9.342, 5.638, 5.346], [2.004, 6.975, 10.986], [3.383, 0.694, 11.78], [9.357, 4.074, 5.793], [6.7, 7.83, 8.259], [0.802, 9.751, 7.273], [1.076, 6.651, 9.728], [0.252, 5.694, 8.754], [4.373, 0.968, 5.695], [9.897, 6.681, 7.754], [2.63, 5.498, 5.811], [8.045, 6.871, 10.437], [3.447, 0.871, 8.696], [8.303, 1.724, 12.031], [0.666, 9.85, 9.818], [5.93, 2.692, 11.417], [7.924, 4.399, 11.594], [7.42, 2.819, 6.515], [1.883, 1.278, 8.513], [9.998, 3.035, 19.737], [0.444, 3.66, 5.705], [4.423, 2.023, 8.131], [1.805, 4.212, 6.436], [0.62, 0.262, 8.512], [7.108, 9.895, 12.42], [3.784, 10.035, 7.835], [9.432, 7.019, 6.214], [6.34, 7.835, 6.681], [4.484, 10.189, 12.4], [9.712, 4.914, 9.72], [6.615, 7.308, 9.792], [1.943, 5.925, 12.231], [8.34, 2.939, 5.107], [7.462, 1.465, 7.448], [5.276, 7.97, 13.218], [3.74, 0.582, 10.22], [4.552, 3.413, 11.861], [8.856, 5.552, 10.942], [0.609, 5.851, 13.125], [3.541, 6.37, 6.859], [8.438, 3.956, 7.191], [7.929, 0.092, 9.99], [2.795, 9.296, 5.537], [7.507, 2.894, 11.21], [5.598, 9.187, 6.117], [9.752, 9.992, 11.965], [0.24, 7.899, 5.67], [0.768, 9.77, 11.409], [7.684, 3.098, 22.875], [1.129, 0.889, 20.782], [6.153, 7.552, 17.137], [4.552, 1.296, 17.668], [7.683, 10.099, 22.876], [3.845, 1.344, 23.372], [0.935, 8.802, 20.795], [1.18, 6.593, 24.467], [7.728, 1.346, 24.832], [10.212, 6.595, 23.074], [10.211, 3.095, 23.076], [4.82, 3.213, 20.427], [2.475, 4.844, 24.844], [1.18, 3.093, 24.468], [1.084, 4.824, 21.31], [4.493, 8.49, 16.229], [6.59, 4.64, 20.518], [7.727, 4.845, 24.831], [6.434, 3.092, 24.462], [1.266, 8.509, 16.775], [9.097, 4.844, 23.36], [8.214, 3.085, 20.642], [1.221, 2.982, 20.681], [2.854, 10.174, 20.708], [0.034, 1.343, 24.888], [8.374, 7.153, 16.49], [9.301, 2.947, 15.771], [5.288, 1.342, 24.893], [7.86, 10.144, 19.657], [3.864, 1.427, 21.282], [1.18, 10.092, 24.468], [0.033, 4.845, 24.89], [2.434, 6.597, 22.886], [4.076, 4.914, 21.241], [4.763, 4.628, 15.088], [8.967, 4.924, 21.319], [9.949, 10.152, 20.43], [10.21, 10.093, 23.077], [6.126, 7.609, 20.906], [8.977, 1.286, 21.34], [4.958, 10.093, 23.08], [6.434, 6.592, 24.461], [2.475, 1.347, 24.845], [5.287, 8.342, 24.893], [0.919, 6.696, 20.818], [9.098, 1.344, 23.36], [9.999, 6.411, 19.212], [2.432, 3.098, 22.885], [7.685, 6.597, 22.875], [7.664, 6.326, 20.707], [0.32, 7.003, 14.249], [2.475, 8.346, 24.842], [3.847, 8.343, 23.371], [8.77, 8.351, 21.238], [4.232, 6.71, 20.268], [5.287, 4.843, 24.893], [7.726, 8.345, 24.83], [10.371, 5.382, 16.699], [6.736, 9.475, 21.093], [6.286, 0.426, 18.477], [0.033, 8.342, 24.89], [4.958, 3.093, 23.08], [6.642, 9.432, 17.319], [6.434, 10.092, 24.462], [9.098, 8.343, 23.36], [5.713, 6.356, 15.503], [4.844, 3.715, 18.459], [1.3, 0.135, 15.523], [4.959, 6.592, 23.079], [3.845, 4.843, 23.372], [2.432, 10.099, 22.886], [4.946, 6.844, 18.48], [7.922, 7.652, 13.761], [9.746, 9.061, 14.995], [1.9, 1.853, 17.559], [6.507, 3.601, 15.783], [2.681, 9.949, 18.73], [2.487, 8.582, 14.255], [7.817, 3.188, 16.73], [3.562, 3.445, 16.182], [9.025, 6.059, 17.885], [3.664, 8.393, 21.3], [10.322, 10.421, 18.467], [2.379, 6.636, 19.633], [10.005, 4.48, 15.284], [1.413, 0.071, 17.548], [3.278, 5.965, 14.858], [4.095, 7.637, 14.683], [7.574, 6.761, 18.676], [8.759, 5.331, 14.674], [5.218, 10.1, 19.978], [6.527, 2.092, 20.019], [3.611, 2.7, 17.728], [0.674, 4.438, 13.97], [7.575, 1.757, 17.481], [1.051, 8.985, 15.21], [8.27, 4.407, 17.949], [9.054, 7.458, 14.82], [2.84, 3.049, 19.516], [4.835, 4.29, 13.173]]}, "structure_after_r2SCAN": {"cell_angstrom": [10.5, 10.5, 30.0], "elements": "O O O O O O Si O Si Si Si O O O O O Si Si Si O O O O O O Si Si Si O O O Si O O O O Si O O O O Si O O O O Si Si O O Si Si O O Si O O O O O Si Si Si Si O O O Si O O O Si O O Hf O O Hf O Hf O O O Hf O Hf O O O O Hf O Hf Hf Hf Hf O O O O O O Hf O O O Hf O Hf O O O O Hf O O Hf Hf O O O Hf O O Hf O Hf O O O Hf Hf O O O Hf Hf O O O O Hf O O O O O O O O V O V O O O V Ta O Ta O O O O V O O V O V O O", "tags": "1011100110110100010100100110001000010111100100001000111100111110010101012111221222212211122121112112112221111211222212122112211221112212211122211111111111111111111111111111", "positions_angstrom": [[7.857, 2.663, 9.658], [5.072, 6.774, 6.404], [5.791, 5.899, 9.742], [9.84, 5.986, 12.161], [1.45, 8.31, 11.679], [7.881, 7.636, 6.067], [1.552, 8.604, 6.41], [5.878, 8.393, 10.725], [4.222, 5.555, 9.712], [4.148, 9.952, 6.242], [8.296, 0.124, 11.612], [3.491, 6.832, 10.431], [2.979, 3.093, 6.311], [3.541, 2.193, 12.28], [3.766, 5.393, 8.134], [9.77, 1.144, 8.499], [4.413, 2.364, 6.543], [5.711, 9.093, 12.186], [8.202, 1.289, 8.903], [3.974, 4.242, 10.634], [1.189, 4.68, 7.893], [5.832, 3.13, 6.235], [1.835, 0.295, 12.053], [2.469, 7.542, 7.274], [9.342, 5.638, 5.346], [1.991, 6.946, 11.011], [3.394, 0.672, 11.779], [9.357, 4.074, 5.793], [6.7, 7.83, 8.259], [0.802, 9.751, 7.273], [1.08, 6.642, 9.733], [0.252, 5.694, 8.754], [4.373, 0.968, 5.695], [9.897, 6.681, 7.754], [2.63, 5.498, 5.811], [8.047, 6.855, 10.443], [3.447, 0.871, 8.696], [8.307, 1.706, 12.031], [0.681, 9.85, 9.819], [5.936, 2.674, 11.433], [7.93, 4.383, 11.6], [7.42, 2.819, 6.515], [1.883, 1.278, 8.513], [9.997, 2.946, 19.963], [0.444, 3.66, 5.705], [4.423, 2.023, 8.131], [1.805, 4.212, 6.436], [0.62, 0.262, 8.512], [7.125, 9.866, 12.421], [3.784, 10.035, 7.835], [9.432, 7.019, 6.214], [6.34, 7.835, 6.681], [4.493, 10.16, 12.39], [9.724, 4.914, 9.737], [6.619, 7.29, 9.792], [1.906, 5.903, 12.259], [8.34, 2.939, 5.107], [7.462, 1.465, 7.448], [5.313, 7.979, 13.298], [3.745, 0.574, 10.216], [4.566, 3.392, 11.906], [8.862, 5.542, 10.962], [0.583, 5.836, 13.178], [3.541, 6.37, 6.859], [8.438, 3.956, 7.191], [7.933, 0.086, 9.988], [2.795, 9.296, 5.537], [7.509, 2.88, 11.218], [5.598, 9.187, 6.117], [9.758, 9.977, 11.96], [0.24, 7.899, 5.67], [0.774, 9.752, 11.41], [7.686, 3.005, 23.1], [1.133, 0.806, 21.025], [6.177, 7.503, 17.293], [4.604, 1.266, 17.878], [7.685, 10.006, 23.101], [3.847, 1.252, 23.598], [0.953, 8.715, 21.002], [1.182, 6.501, 24.693], [7.729, 1.254, 25.058], [10.214, 6.503, 23.299], [10.213, 3.002, 23.301], [4.801, 3.117, 20.65], [2.476, 4.751, 25.069], [1.182, 3.001, 24.693], [1.095, 4.732, 21.53], [4.557, 8.444, 16.342], [6.614, 4.604, 20.703], [7.729, 4.753, 25.056], [6.436, 3.0, 24.688], [1.349, 8.444, 16.915], [9.099, 4.752, 23.585], [8.223, 3.006, 20.878], [1.231, 2.895, 20.891], [2.85, 10.071, 20.929], [0.036, 1.251, 25.114], [8.416, 7.132, 16.652], [9.32, 2.966, 15.92], [5.29, 1.25, 25.119], [7.891, 10.088, 19.876], [3.864, 1.333, 21.503], [1.182, 10.0, 24.694], [0.035, 4.752, 25.115], [2.436, 6.504, 23.112], [4.101, 4.824, 21.464], [4.777, 4.57, 15.178], [8.985, 4.842, 21.543], [9.97, 10.075, 20.645], [10.212, 10.001, 23.302], [6.162, 7.529, 21.121], [8.973, 1.198, 21.566], [4.96, 10.001, 23.306], [6.436, 6.5, 24.687], [2.476, 1.254, 25.07], [5.289, 8.25, 25.118], [1.001, 6.599, 21.026], [9.099, 1.252, 23.586], [10.07, 6.312, 19.402], [2.434, 3.006, 23.11], [7.687, 6.505, 23.1], [7.709, 6.255, 20.923], [0.327, 6.987, 14.314], [2.477, 8.253, 25.067], [3.848, 8.251, 23.596], [8.78, 8.27, 21.453], [4.306, 6.617, 20.474], [5.289, 4.751, 25.118], [7.728, 8.252, 25.055], [10.382, 5.409, 16.82], [6.759, 9.399, 21.305], [6.327, 0.376, 18.696], [0.035, 8.25, 25.115], [4.96, 3.001, 23.306], [6.668, 9.362, 17.549], [6.436, 10.0, 24.688], [9.1, 8.251, 23.585], [5.734, 6.298, 15.622], [4.828, 3.692, 18.698], [1.392, 0.091, 15.703], [4.96, 6.5, 23.304], [3.847, 4.751, 23.597], [2.434, 10.007, 23.111], [5.032, 6.796, 18.68], [7.95, 7.703, 13.955], [9.833, 9.048, 15.158], [1.951, 1.778, 17.754], [6.54, 3.597, 15.965], [2.717, 9.861, 18.938], [2.558, 8.535, 14.378], [7.847, 3.164, 16.901], [3.643, 3.412, 16.36], [9.065, 6.044, 18.071], [3.689, 8.295, 21.509], [10.39, 10.341, 18.674], [2.455, 6.534, 19.844], [10.017, 4.496, 15.402], [1.47, -0.005, 17.745], [3.321, 5.915, 14.912], [4.183, 7.577, 14.793], [7.658, 6.764, 18.867], [8.763, 5.347, 14.812], [5.263, 10.037, 20.187], [6.533, 2.043, 20.213], [3.649, 2.662, 17.918], [0.64, 4.433, 14.039], [7.591, 1.733, 17.662], [1.144, 8.951, 15.356], [8.306, 4.406, 18.093], [9.104, 7.463, 14.98], [2.855, 2.946, 19.722], [4.864, 4.21, 13.258]]}, "run_times": ["melt and quench of 2 cells with the learned potential PET-MAD, 64 runs (172 atoms): 4,335 to 5,712 s each on 4 vCPUs (AMD EPYC).", "r²SCAN relaxation, 128 runs (172 atoms): 114 to 1,247 s each on 16 vCPUs (AMD EPYC, Intel Xeon).", "HSE06 single point, 4 runs (172 atoms): 740 to 2,369 s each on 16 vCPUs (AMD EPYC, Intel Xeon)."]}